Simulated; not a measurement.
{"material": "amorphous La₀.₉Hf₀.₁O₀.₉₄N₀.₄ on 4H-SiC", "family": "amorphous insulators on GaN and silicon carbide", "design": {"channel": "4H-SiC", "host": "La", "guest": "Hf", "share": 0.1, "nitrogen": 0.3}, "what": "one periodic stack of amorphous La₀.₉Hf₀.₁O₀.₉₄N₀.₄ and 4H-SiC(0001), with two interfaces", "formula": "Hf4La35C120H24N19O44Si120", "method": "Quenched from the melt with the learned potential PET-MAD, and partly relaxed in r²SCAN with the channel's inner planes held. The barriers use this stack's line-up, HSE06 edges for the channel, and dielectric-dependent PBE0 edges for the vibrating glass. The channel is two mirrored halves, whose backs are capped with hydrogen and face each other across a gap.", "check_against_measurements": {"summary": "Barriers for holes were compared with 18 photoemission values from three groups, mostly of simple oxides on GaN. A change of insulator within one group's values was 0.63 eV off, against 1.03 eV for predicting no change, but among the metal oxides alone it was hardly better than predicting no change. Barriers for electrons failed the same check (1.6 eV off, no better than no change), and oxynitrides, the interface's own dipole and the other properties are unchecked.", "properties": {"barrier for holes": {"bar": "missed, with an error in a change of 0.63 eV, where 0.5 was allowed and predicting no change gives 1.03", "least_change_taken_as_resolved": "0.65 eV"}}, "failed": {"barrier for electrons": "an error in a change of 1.63 eV, against a bar of 0.50 and 1.60 for predicting no change"}}, "known_limit": "Against 12 measured cases on GaN and SiC, ten of this method's conduction edges were within about 0.8 eV, as often high as low. MgO's was about 3 eV too low, and that of an oxide of Al and Ti 1.5 eV too high. So a change in the barrier for electrons between insulators was no better than predicting none.", "caveats": ["By our own rule, a cell is partly crystallised if its cations' strongest Bragg peak is over half a perfect crystal's. Glassy ones have 0.15 to 0.4 of it, and some lie between.", "The hybrid's gaps of these glasses can miss those of real films by about 2 eV either way. Silica's is 9.9 eV against a measured 8.9 (Afanas'ev and Stesmans, 2000), and MgO's barriers on GaN are 2.3 eV for holes and 0.1 for electrons, against a measured 1.2 and 2.8 (Supardan and colleagues, 2019)."], "quench_ps": 13.8, "partly_crystallised": false, "strongest_bragg_peak_of_the_cations": 0.344, "barriers_ev": {"electrons": -0.1, "holes": 0.045}, "r2scan_gap_at_one_k_point_ev": 1.115, "largest_force_left_ev_angstrom": 0.134, "structure_from_learned_potential": {"lattice_angstrom": [[9.228, 5.328, 0.0], [-9.228, 5.328, 0.0], [0.0, 0.0, 48.268]], "sites_fractional": [["Si", 0.998, 0.5048, 0.5668], ["Si", 0.1666, 0.8326, 0.5591], ["Si", 0.0041, 0.0066, 0.5685], ["Si", 0.1655, 0.3395, 0.5697], ["Si", 0.3347, 0.6777, 0.5698], ["Si", 0.3356, 0.166, 0.5708], ["Si", 0.4985, 0.5057, 0.5705], ["Si", 0.6699, 0.8391, 0.5682], ["Si", 0.5014, 0.999, 0.564], ["Si", 0.6668, 0.341, 0.5696], ["Si", 0.8319, 0.6691, 0.5686], ["Si", 0.8349, 0.1702, 0.5702], ["C", 0.1668, 0.6671, 0.5532], ["C", 0.3345, 0.0013, 0.554], ["C", 0.1704, 0.1718, 0.5559], ["C", 0.3326, 0.5065, 0.5562], ["C", 0.5023, 0.8355, 0.5534], ["C", 0.4991, 0.3365, 0.5563], ["C", 0.6669, 0.6695, 0.5551], ["C", 0.8374, 0.006, 0.5551], ["C", 0.6678, 0.1722, 0.5561], ["C", 0.831, 0.503, 0.5544], ["C", 0.0, 0.8365, 0.5548], ["C", 0.9982, 0.336, 0.5553], ["Si", 0.167, 0.6656, 0.5145], ["Si", 0.3341, 0.001, 0.5145], ["Si", 0.1678, 0.1686, 0.5166], ["Si", 0.3334, 0.5009, 0.5168], ["Si", 0.5006, 0.833, 0.5151], ["Si", 0.4996, 0.3345, 0.5168], ["Si", 0.6659, 0.6663, 0.5162], ["Si", 0.8345, 0.0018, 0.5161], ["Si", 0.6674, 0.1678, 0.5159], ["Si", 0.8316, 0.4998, 0.5157], ["Si", 0.9989, 0.8337, 0.515], ["Si", 0.9996, 0.3329, 0.5162], ["C", 0.1667, 0.5, 0.5027], ["C", 0.3333, 0.8333, 0.5027], ["C", 0.1667, 1.0, 0.5027], ["C", 0.3333, 0.3333, 0.5027], ["C", 0.5, 0.6667, 0.5027], ["C", 0.5, 0.1667, 0.5027], ["C", 0.6667, 0.5, 0.5027], ["C", 0.8333, 0.8333, 0.5027], ["C", 0.6667, 1.0, 0.5027], ["C", 0.8333, 0.3333, 0.5027], ["C", 0.0, 0.6667, 0.5027], ["C", 0.0, 0.1667, 0.5027], ["Si", 0.1667, 0.5, 0.4634], ["Si", 0.3333, 0.8333, 0.4634], ["Si", 0.1667, 1.0, 0.4634], ["Si", 0.3333, 0.3333, 0.4634], ["Si", 0.5, 0.6667, 0.4634], ["Si", 0.5, 0.1667, 0.4634], ["Si", 0.6667, 0.5, 0.4634], ["Si", 0.8333, 0.8333, 0.4634], ["Si", 0.6667, 1.0, 0.4634], ["Si", 0.8333, 0.3333, 0.4634], ["Si", 0.0, 0.6667, 0.4634], ["Si", 0.0, 0.1667, 0.4634], ["C", 0.1667, 0.6667, 0.4504], ["C", 0.3333, 0.0, 0.4504], ["C", 0.1667, 0.1667, 0.4504], ["C", 0.3333, 0.5, 0.4504], ["C", 0.5, 0.8333, 0.4504], ["C", 0.5, 0.3333, 0.4504], ["C", 0.6667, 0.6667, 0.4504], ["C", 0.8333, 0.0, 0.4504], ["C", 0.6667, 0.1667, 0.4504], ["C", 0.8333, 0.5, 0.4504], ["C", 0.0, 0.8333, 0.4504], ["C", 0.0, 0.3333, 0.4504], ["Si", 0.1667, 0.6667, 0.4112], ["Si", 0.3333, 0.0, 0.4112], ["Si", 0.1667, 0.1667, 0.4112], ["Si", 0.3333, 0.5, 0.4112], ["Si", 0.5, 0.8333, 0.4112], ["Si", 0.5, 0.3333, 0.4112], ["Si", 0.6667, 0.6667, 0.4112], ["Si", 0.8333, 0.0, 0.4112], ["Si", 0.6667, 0.1667, 0.4112], ["Si", 0.8333, 0.5, 0.4112], ["Si", 0.0, 0.8333, 0.4112], ["Si", 0.0, 0.3333, 0.4112], ["C", 1.0, 0.5, 0.3983], ["C", 0.1667, 0.8333, 0.3983], ["C", 0.0, 0.0, 0.3983], ["C", 0.1667, 0.3333, 0.3983], ["C", 0.3333, 0.6667, 0.3983], ["C", 0.3333, 0.1667, 0.3983], ["C", 0.5, 0.5, 0.3983], ["C", 0.6667, 0.8333, 0.3983], ["C", 0.5, 1.0, 0.3983], ["C", 0.6667, 0.3333, 0.3983], ["C", 0.8333, 0.6667, 0.3983], ["C", 0.8333, 0.1667, 0.3983], ["Si", 1.0, 0.5, 0.3591], ["Si", 0.1667, 0.8333, 0.3591], ["Si", 0.0, 0.0, 0.3591], ["Si", 0.1667, 0.3333, 0.3591], ["Si", 0.3333, 0.6667, 0.3591], ["Si", 0.3333, 0.1667, 0.3591], ["Si", 0.5, 0.5, 0.3591], ["Si", 0.6667, 0.8333, 0.3591], ["Si", 0.5, 1.0, 0.3591], ["Si", 0.6667, 0.3333, 0.3591], ["Si", 0.8333, 0.6667, 0.3591], ["Si", 0.8333, 0.1667, 0.3591], ["C", 0.1667, 0.6667, 0.346], ["C", 0.3333, 0.0, 0.346], ["C", 0.1667, 0.1667, 0.346], ["C", 0.3333, 0.5, 0.346], ["C", 0.5, 0.8333, 0.346], ["C", 0.5, 0.3333, 0.346], ["C", 0.6667, 0.6667, 0.346], ["C", 0.8333, 0.0, 0.346], ["C", 0.6667, 0.1667, 0.346], ["C", 0.8333, 0.5, 0.346], ["C", 0.0, 0.8333, 0.346], ["C", 0.0, 0.3333, 0.346], ["H", 0.1667, 0.6667, 0.3239], ["H", 0.3333, 0.0, 0.3239], ["H", 0.1667, 0.1667, 0.3239], ["H", 0.3333, 0.5, 0.3239], ["H", 0.5, 0.8333, 0.3239], ["H", 0.5, 0.3333, 0.3239], ["H", 0.6667, 0.6667, 0.3239], ["H", 0.8333, 0.0, 0.3239], ["H", 0.6667, 0.1667, 0.3239], ["H", 0.8333, 0.5, 0.3239], ["H", 0.0, 0.8333, 0.3239], ["H", 0.0, 0.3333, 0.3239], ["Si", 0.9967, 0.4959, 0.9995], ["Si", 0.1658, 0.8363, 0.9948], ["Si", 0.0041, 0.0079, 0.0004], ["Si", 0.1664, 0.3364, 0.9995], ["Si", 0.3471, 0.6732, 0.9963], ["Si", 0.3341, 0.1771, 0.9997], ["Si", 0.503, 0.5016, 0.0061], ["Si", 0.6753, 0.8337, 0.0003], ["Si", 0.4995, 0.0024, 0.9997], ["Si", 0.6633, 0.3322, 0.9999], ["Si", 0.8291, 0.6581, 0.0005], ["Si", 0.8307, 0.1648, 0.9976], ["C", 0.1706, 0.6684, 0.0096], ["C", 0.331, 0.0034, 0.0112], ["C", 0.1682, 0.172, 0.0136], ["C", 0.3339, 0.5026, 0.0129], ["C", 0.5064, 0.8369, 0.0122], ["C", 0.5011, 0.3338, 0.0147], ["C", 0.6698, 0.668, 0.0147], ["C", 0.8358, 0.0035, 0.013], ["C", 0.6671, 0.1671, 0.0125], ["C", 0.8325, 0.4963, 0.0136], ["C", 0.9986, 0.8333, 0.0111], ["C", 0.9978, 0.3308, 0.0123], ["Si", 0.1679, 0.6678, 0.0504], ["Si", 0.332, 0.0, 0.0511], ["Si", 0.1668, 0.1674, 0.0523], ["Si", 0.3329, 0.5008, 0.0523], ["Si", 0.5007, 0.8339, 0.0516], ["Si", 0.5001, 0.3328, 0.0532], ["Si", 0.6674, 0.6672, 0.0533], ["Si", 0.8336, 0.0012, 0.052], ["Si", 0.6672, 0.1666, 0.0517], ["Si", 0.8335, 0.4992, 0.0523], ["Si", 0.0005, 0.8333, 0.0511], ["Si", 0.9991, 0.3323, 0.0517], ["C", 0.1667, 0.5, 0.0651], ["C", 0.3333, 0.8333, 0.0651], ["C", 0.1667, 1.0, 0.0651], ["C", 0.3333, 0.3333, 0.0651], ["C", 0.5, 0.6667, 0.0651], ["C", 0.5, 0.1667, 0.0651], ["C", 0.6667, 0.5, 0.0651], ["C", 0.8333, 0.8333, 0.0651], ["C", 0.6667, 1.0, 0.0651], ["C", 0.8333, 0.3333, 0.0651], ["C", 0.0, 0.6667, 0.0651], ["C", 0.0, 0.1667, 0.0651], ["Si", 0.1667, 0.5, 0.1043], ["Si", 0.3333, 0.8333, 0.1043], ["Si", 0.1667, 1.0, 0.1043], ["Si", 0.3333, 0.3333, 0.1043], ["Si", 0.5, 0.6667, 0.1043], ["Si", 0.5, 0.1667, 0.1043], ["Si", 0.6667, 0.5, 0.1043], ["Si", 0.8333, 0.8333, 0.1043], ["Si", 0.6667, 1.0, 0.1043], ["Si", 0.8333, 0.3333, 0.1043], ["Si", 0.0, 0.6667, 0.1043], ["Si", 0.0, 0.1667, 0.1043], ["C", 0.1667, 0.6667, 0.1174], ["C", 0.3333, 0.0, 0.1174], ["C", 0.1667, 0.1667, 0.1174], ["C", 0.3333, 0.5, 0.1174], ["C", 0.5, 0.8333, 0.1174], ["C", 0.5, 0.3333, 0.1174], ["C", 0.6667, 0.6667, 0.1174], ["C", 0.8333, 0.0, 0.1174], ["C", 0.6667, 0.1667, 0.1174], ["C", 0.8333, 0.5, 0.1174], ["C", 0.0, 0.8333, 0.1174], ["C", 0.0, 0.3333, 0.1174], ["Si", 0.1667, 0.6667, 0.1565], ["Si", 0.3333, 0.0, 0.1565], ["Si", 0.1667, 0.1667, 0.1565], ["Si", 0.3333, 0.5, 0.1565], ["Si", 0.5, 0.8333, 0.1565], ["Si", 0.5, 0.3333, 0.1565], ["Si", 0.6667, 0.6667, 0.1565], ["Si", 0.8333, 0.0, 0.1565], ["Si", 0.6667, 0.1667, 0.1565], ["Si", 0.8333, 0.5, 0.1565], ["Si", 0.0, 0.8333, 0.1565], ["Si", 0.0, 0.3333, 0.1565], ["C", 1.0, 0.5, 0.1694], ["C", 0.1667, 0.8333, 0.1694], ["C", 0.0, 0.0, 0.1694], ["C", 0.1667, 0.3333, 0.1694], ["C", 0.3333, 0.6667, 0.1694], ["C", 0.3333, 0.1667, 0.1694], ["C", 0.5, 0.5, 0.1694], ["C", 0.6667, 0.8333, 0.1694], ["C", 0.5, 1.0, 0.1694], ["C", 0.6667, 0.3333, 0.1694], ["C", 0.8333, 0.6667, 0.1694], ["C", 0.8333, 0.1667, 0.1694], ["Si", 1.0, 0.5, 0.2087], ["Si", 0.1667, 0.8333, 0.2087], ["Si", 0.0, 0.0, 0.2087], ["Si", 0.1667, 0.3333, 0.2087], ["Si", 0.3333, 0.6667, 0.2087], ["Si", 0.3333, 0.1667, 0.2087], ["Si", 0.5, 0.5, 0.2087], ["Si", 0.6667, 0.8333, 0.2087], ["Si", 0.5, 1.0, 0.2087], ["Si", 0.6667, 0.3333, 0.2087], ["Si", 0.8333, 0.6667, 0.2087], ["Si", 0.8333, 0.1667, 0.2087], ["C", 0.1667, 0.6667, 0.2217], ["C", 0.3333, 0.0, 0.2217], ["C", 0.1667, 0.1667, 0.2217], ["C", 0.3333, 0.5, 0.2217], ["C", 0.5, 0.8333, 0.2217], ["C", 0.5, 0.3333, 0.2217], ["C", 0.6667, 0.6667, 0.2217], ["C", 0.8333, 0.0, 0.2217], ["C", 0.6667, 0.1667, 0.2217], ["C", 0.8333, 0.5, 0.2217], ["C", 0.0, 0.8333, 0.2217], ["C", 0.0, 0.3333, 0.2217], ["H", 0.1667, 0.6667, 0.2439], ["H", 0.3333, 0.0, 0.2439], ["H", 0.1667, 0.1667, 0.2439], ["H", 0.3333, 0.5, 0.2439], ["H", 0.5, 0.8333, 0.2439], ["H", 0.5, 0.3333, 0.2439], ["H", 0.6667, 0.6667, 0.2439], ["H", 0.8333, 0.0, 0.2439], ["H", 0.6667, 0.1667, 0.2439], ["H", 0.8333, 0.5, 0.2439], ["H", 0.0, 0.8333, 0.2439], ["H", 0.0, 0.3333, 0.2439], ["O", 0.5524, 0.3415, 0.7806], ["La", 0.6872, 0.3423, 0.6913], ["N", 0.8237, 0.5082, 0.6575], ["N", 0.1594, 0.8395, 0.9588], ["N", 0.4992, 0.5146, 0.6061], ["O", 0.288, 0.6328, 0.8492], ["La", 0.3246, 0.3217, 0.7535], ["La", 0.9466, 0.7144, 0.6859], ["N", 0.3415, 0.7155, 0.6037], ["O", 0.8207, 0.1554, 0.9631], ["O", 0.9947, 0.422, 0.8245], ["N", 0.7157, 0.536, 0.8389], ["O", 0.3638, 0.5694, 0.6597], ["N", 0.5714, 0.1199, 0.9087], ["O", 0.13, 0.203, 0.7223], ["La", 0.9207, 0.8253, 0.9418], ["O", 0.284, 0.5261, 0.7529], ["La", 0.4233, 0.4891, 0.9451], ["N", 0.5348, 0.6166, 0.7976], ["La", 0.5556, 0.1505, 0.7561], ["N", 0.3782, 0.6756, 0.9611], ["Hf", 0.5328, 0.4425, 0.8148], ["O", 0.8949, 0.2228, 0.8967], ["O", 0.0104, 0.9961, 0.6021], ["O", 0.4658, 0.9328, 0.7771], ["O", 0.5885, 0.5583, 0.908], ["La", 0.0541, 0.4425, 0.874], ["La", 0.2788, 0.0731, 0.6968], ["N", 0.9691, 0.7771, 0.779], ["O", 0.8054, 0.6333, 0.9674], ["O", 0.6411, 0.3262, 0.9669], ["La", 0.4283, 0.8732, 0.8295], ["La", 0.6881, 0.0127, 0.6985], ["O", 0.641, 0.8111, 0.8606], ["O", 0.5163, 0.0914, 0.7095], ["La", 0.1636, 0.0804, 0.8556], ["O", 0.4882, 0.776, 0.712], ["Hf", 0.4915, 0.7001, 0.6255], ["O", 0.7003, 0.7018, 0.6533], ["O", 0.0605, 0.9541, 0.6623], ["N", 0.9399, 0.5454, 0.9006], ["La", 0.5779, 0.1021, 0.6291], ["La", 0.163, 0.6299, 0.9386], ["O", 0.5607, 0.8815, 0.6535], ["La", 0.9484, 0.9777, 0.7522], ["La", 0.8389, 0.9703, 0.6344], ["O", 0.179, 0.8396, 0.7094], ["La", 0.5404, 0.7659, 0.7593], ["O", 0.2088, 0.7062, 0.7988], ["O", 0.3411, 0.2152, 0.9665], ["N", 0.884, 0.504, 0.7239], ["O", 0.5225, 0.3859, 0.6594], ["La", 0.7787, 0.8079, 0.8217], ["O", 0.1118, 0.6888, 0.6556], ["Hf", 0.6906, 0.5295, 0.6306], ["O", 0.3555, 0.9946, 0.6567], ["La", 0.781, 0.3302, 0.9322], ["O", 0.7741, 0.9432, 0.7843], ["La", 0.9768, 0.4286, 0.6387], ["La", 0.8067, 0.6481, 0.882], ["O", 0.0137, 0.0288, 0.9667], ["O", 0.9778, 0.4768, 0.9658], ["N", 0.3428, 0.3521, 0.8368], ["La", 0.7583, 0.5773, 0.7533], ["O", 0.4974, 0.0042, 0.966], ["La", 0.8573, 0.1759, 0.8084], ["O", 0.9872, 0.82, 0.8493], ["La", 0.1974, 0.8234, 0.7587], ["N", 0.6694, 0.8496, 0.6027], ["O", 0.8395, 0.6748, 0.6022], ["O", 0.702, 0.8269, 0.967], ["O", 0.8279, 0.1712, 0.604], ["N", 0.7659, 0.1942, 0.6643], ["La", 0.0559, 0.1961, 0.9281], ["N", 0.2378, 0.4603, 0.9072], ["La", 0.5423, 0.5982, 0.6918], ["La", 0.3136, 0.3104, 0.6321], ["O", 0.1567, 0.3401, 0.6033], ["O", 0.0652, 0.2707, 0.7777], ["O", 0.1821, 0.0931, 0.904], ["O", 0.0052, 0.5307, 0.5993], ["O", 0.7887, 0.1557, 0.7392], ["La", 0.3526, 0.0646, 0.9349], ["N", 0.7653, 0.778, 0.7272], ["O", 0.2984, 0.0771, 0.7489], ["O", 0.1749, 0.3501, 0.9659], ["N", 0.9307, 0.0697, 0.8432], ["La", 0.4308, 0.5551, 0.8721], ["N", 0.3378, 0.1369, 0.6052], ["N", 0.666, 0.0884, 0.8437], ["O", 0.8246, 0.9406, 0.9097], ["Hf", 0.7818, 0.0302, 0.8721], ["La", 0.3259, 0.7737, 0.6774], ["La", 0.155, 0.8895, 0.6249], ["O", 0.6746, 0.3503, 0.6037], ["La", 0.233, 0.4934, 0.805], ["O", 0.522, 0.4118, 0.7226], ["La", 0.0218, 0.358, 0.7358], ["La", 0.619, 0.9329, 0.9368], ["O", 0.3556, 0.024, 0.8467], ["La", 0.5704, 0.2093, 0.8653], ["La", 0.9904, 0.6488, 0.8199]]}, "structure_after_r2scan": {"lattice_angstrom": [[9.228, 5.328, 0.0], [-9.228, 5.328, 0.0], [0.0, 0.0, 48.268]], "sites_fractional": [["Si", 0.9977, 0.5038, 0.5675], ["Si", 0.164, 0.8306, 0.5576], ["Si", 0.0052, 0.0048, 0.5691], ["Si", 0.166, 0.3373, 0.5697], ["Si", 0.3337, 0.6753, 0.57], ["Si", 0.3342, 0.1606, 0.5702], ["Si", 0.4984, 0.5001, 0.5704], ["Si", 0.6695, 0.8366, 0.5696], ["Si", 0.4995, 0.9986, 0.5603], ["Si", 0.6651, 0.3358, 0.5688], ["Si", 0.8297, 0.6648, 0.5695], ["Si", 0.8371, 0.1696, 0.5695], ["C", 0.1667, 0.6659, 0.5535], ["C", 0.3322, 0.9981, 0.5529], ["C", 0.17, 0.1699, 0.556], ["C", 0.333, 0.5048, 0.5564], ["C", 0.5021, 0.8339, 0.5541], ["C", 0.4977, 0.332, 0.5558], ["C", 0.6661, 0.6674, 0.5558], ["C", 0.8367, 0.0029, 0.5558], ["C", 0.6673, 0.1685, 0.5555], ["C", 0.8308, 0.5009, 0.5548], ["C", 0.9976, 0.8334, 0.5551], ["C", 0.9996, 0.3362, 0.5554], ["Si", 0.1668, 0.665, 0.5144], ["Si", 0.3335, 0.0006, 0.5135], ["Si", 0.1677, 0.1686, 0.5167], ["Si", 0.3335, 0.5007, 0.5169], ["Si", 0.5009, 0.8324, 0.5151], ["Si", 0.4992, 0.3342, 0.5167], ["Si", 0.6661, 0.6661, 0.5167], ["Si", 0.8347, 0.0012, 0.5165], ["Si", 0.6676, 0.1674, 0.5154], ["Si", 0.8315, 0.4999, 0.516], ["Si", 0.9979, 0.8328, 0.515], ["Si", 1.0, 0.3331, 0.5163], ["C", 0.1667, 0.5, 0.5027], ["C", 0.3333, 0.8333, 0.5027], ["C", 0.1667, 1.0, 0.5027], ["C", 0.3333, 0.3333, 0.5027], ["C", 0.5, 0.6667, 0.5027], ["C", 0.5, 0.1667, 0.5027], ["C", 0.6667, 0.5, 0.5027], ["C", 0.8333, 0.8333, 0.5027], ["C", 0.6667, 1.0, 0.5027], ["C", 0.8333, 0.3333, 0.5027], ["C", 0.0, 0.6667, 0.5027], ["C", 0.0, 0.1667, 0.5027], ["Si", 0.1667, 0.5, 0.4634], ["Si", 0.3333, 0.8333, 0.4634], ["Si", 0.1667, 1.0, 0.4634], ["Si", 0.3333, 0.3333, 0.4634], ["Si", 0.5, 0.6667, 0.4634], ["Si", 0.5, 0.1667, 0.4634], ["Si", 0.6667, 0.5, 0.4634], ["Si", 0.8333, 0.8333, 0.4634], ["Si", 0.6667, 1.0, 0.4634], ["Si", 0.8333, 0.3333, 0.4634], ["Si", 0.0, 0.6667, 0.4634], ["Si", 0.0, 0.1667, 0.4634], ["C", 0.1667, 0.6667, 0.4504], ["C", 0.3333, 0.0, 0.4504], ["C", 0.1667, 0.1667, 0.4504], ["C", 0.3333, 0.5, 0.4504], ["C", 0.5, 0.8333, 0.4504], ["C", 0.5, 0.3333, 0.4504], ["C", 0.6667, 0.6667, 0.4504], ["C", 0.8333, 0.0, 0.4504], ["C", 0.6667, 0.1667, 0.4504], ["C", 0.8333, 0.5, 0.4504], ["C", 0.0, 0.8333, 0.4504], ["C", 0.0, 0.3333, 0.4504], ["Si", 0.1667, 0.6667, 0.4112], ["Si", 0.3333, 0.0, 0.4112], ["Si", 0.1667, 0.1667, 0.4112], ["Si", 0.3333, 0.5, 0.4112], ["Si", 0.5, 0.8333, 0.4112], ["Si", 0.5, 0.3333, 0.4112], ["Si", 0.6667, 0.6667, 0.4112], ["Si", 0.8333, 0.0, 0.4112], ["Si", 0.6667, 0.1667, 0.4112], ["Si", 0.8333, 0.5, 0.4112], ["Si", 0.0, 0.8333, 0.4112], ["Si", 0.0, 0.3333, 0.4112], ["C", 1.0, 0.5, 0.3983], ["C", 0.1667, 0.8333, 0.3983], ["C", 0.0, 0.0, 0.3983], ["C", 0.1667, 0.3333, 0.3983], ["C", 0.3333, 0.6667, 0.3983], ["C", 0.3333, 0.1667, 0.3983], ["C", 0.5, 0.5, 0.3983], ["C", 0.6667, 0.8333, 0.3983], ["C", 0.5, 1.0, 0.3983], ["C", 0.6667, 0.3333, 0.3983], ["C", 0.8333, 0.6667, 0.3983], ["C", 0.8333, 0.1667, 0.3983], ["Si", 1.0, 0.5, 0.3591], ["Si", 0.1667, 0.8333, 0.3591], ["Si", 0.0, 0.0, 0.3591], ["Si", 0.1667, 0.3333, 0.3591], ["Si", 0.3333, 0.6667, 0.3591], ["Si", 0.3333, 0.1667, 0.3591], ["Si", 0.5, 0.5, 0.3591], ["Si", 0.6667, 0.8333, 0.3591], ["Si", 0.5, 1.0, 0.3591], ["Si", 0.6667, 0.3333, 0.3591], ["Si", 0.8333, 0.6667, 0.3591], ["Si", 0.8333, 0.1667, 0.3591], ["C", 0.1667, 0.6667, 0.346], ["C", 0.3333, 0.0, 0.346], ["C", 0.1667, 0.1667, 0.346], ["C", 0.3333, 0.5, 0.346], ["C", 0.5, 0.8333, 0.346], ["C", 0.5, 0.3333, 0.346], ["C", 0.6667, 0.6667, 0.346], ["C", 0.8333, 0.0, 0.346], ["C", 0.6667, 0.1667, 0.346], ["C", 0.8333, 0.5, 0.346], ["C", 0.0, 0.8333, 0.346], ["C", 0.0, 0.3333, 0.346], ["H", 0.1667, 0.6667, 0.3239], ["H", 0.3333, 0.0, 0.3239], ["H", 0.1667, 0.1667, 0.3239], ["H", 0.3333, 0.5, 0.3239], ["H", 0.5, 0.8333, 0.3239], ["H", 0.5, 0.3333, 0.3239], ["H", 0.6667, 0.6667, 0.3239], ["H", 0.8333, 0.0, 0.3239], ["H", 0.6667, 0.1667, 0.3239], ["H", 0.8333, 0.5, 0.3239], ["H", 0.0, 0.8333, 0.3239], ["H", 0.0, 0.3333, 0.3239], ["Si", 0.9945, 0.4929, 0.9996], ["Si", 0.1633, 0.8307, 0.9951], ["Si", 0.0012, 0.002, 0.0008], ["Si", 0.1617, 0.3302, 0.0002], ["Si", 0.3429, 0.67, 0.9959], ["Si", 0.3311, 0.1733, 0.9998], ["Si", 0.5014, 0.4995, 0.0096], ["Si", 0.6729, 0.8334, 0.0004], ["Si", 0.4993, 0.0012, 0.9998], ["Si", 0.6642, 0.3315, 1.0], ["Si", 0.8298, 0.6574, 0.0003], ["Si", 0.8309, 0.1625, 0.9982], ["C", 0.1685, 0.6648, 0.0099], ["C", 0.33, 0.0011, 0.0111], ["C", 0.1658, 0.1678, 0.0138], ["C", 0.3326, 0.4995, 0.0124], ["C", 0.5032, 0.8341, 0.012], ["C", 0.4997, 0.3319, 0.0145], ["C", 0.6682, 0.6662, 0.0144], ["C", 0.8345, 0.0007, 0.0134], ["C", 0.6667, 0.166, 0.0127], ["C", 0.8317, 0.4955, 0.0137], ["C", 0.998, 0.8304, 0.0117], ["C", 0.9966, 0.3293, 0.0129], ["Si", 0.1675, 0.6672, 0.0504], ["Si", 0.3315, 0.9995, 0.051], ["Si", 0.166, 0.1662, 0.0523], ["Si", 0.3322, 0.5003, 0.0527], ["Si", 0.5002, 0.8337, 0.0514], ["Si", 0.5, 0.332, 0.0534], ["Si", 0.6679, 0.6676, 0.0534], ["Si", 0.8333, 0.0009, 0.052], ["Si", 0.6676, 0.1667, 0.0517], ["Si", 0.8337, 0.4991, 0.0522], ["Si", 0.0005, 0.8325, 0.0512], ["Si", 0.9985, 0.3316, 0.0518], ["C", 0.1667, 0.5, 0.0651], ["C", 0.3333, 0.8333, 0.0651], ["C", 0.1667, 1.0, 0.0651], ["C", 0.3333, 0.3333, 0.0651], ["C", 0.5, 0.6667, 0.0651], ["C", 0.5, 0.1667, 0.0651], ["C", 0.6667, 0.5, 0.0651], ["C", 0.8333, 0.8333, 0.0651], ["C", 0.6667, 1.0, 0.0651], ["C", 0.8333, 0.3333, 0.0651], ["C", 0.0, 0.6667, 0.0651], ["C", 0.0, 0.1667, 0.0651], ["Si", 0.1667, 0.5, 0.1043], ["Si", 0.3333, 0.8333, 0.1043], ["Si", 0.1667, 1.0, 0.1043], ["Si", 0.3333, 0.3333, 0.1043], ["Si", 0.5, 0.6667, 0.1043], ["Si", 0.5, 0.1667, 0.1043], ["Si", 0.6667, 0.5, 0.1043], ["Si", 0.8333, 0.8333, 0.1043], ["Si", 0.6667, 1.0, 0.1043], ["Si", 0.8333, 0.3333, 0.1043], ["Si", 0.0, 0.6667, 0.1043], ["Si", 0.0, 0.1667, 0.1043], ["C", 0.1667, 0.6667, 0.1174], ["C", 0.3333, 0.0, 0.1174], ["C", 0.1667, 0.1667, 0.1174], ["C", 0.3333, 0.5, 0.1174], ["C", 0.5, 0.8333, 0.1174], ["C", 0.5, 0.3333, 0.1174], ["C", 0.6667, 0.6667, 0.1174], ["C", 0.8333, 0.0, 0.1174], ["C", 0.6667, 0.1667, 0.1174], ["C", 0.8333, 0.5, 0.1174], ["C", 0.0, 0.8333, 0.1174], ["C", 0.0, 0.3333, 0.1174], ["Si", 0.1667, 0.6667, 0.1565], ["Si", 0.3333, 0.0, 0.1565], ["Si", 0.1667, 0.1667, 0.1565], ["Si", 0.3333, 0.5, 0.1565], ["Si", 0.5, 0.8333, 0.1565], ["Si", 0.5, 0.3333, 0.1565], ["Si", 0.6667, 0.6667, 0.1565], ["Si", 0.8333, 0.0, 0.1565], ["Si", 0.6667, 0.1667, 0.1565], ["Si", 0.8333, 0.5, 0.1565], ["Si", 0.0, 0.8333, 0.1565], ["Si", 0.0, 0.3333, 0.1565], ["C", 1.0, 0.5, 0.1694], ["C", 0.1667, 0.8333, 0.1694], ["C", 0.0, 0.0, 0.1694], ["C", 0.1667, 0.3333, 0.1694], ["C", 0.3333, 0.6667, 0.1694], ["C", 0.3333, 0.1667, 0.1694], ["C", 0.5, 0.5, 0.1694], ["C", 0.6667, 0.8333, 0.1694], ["C", 0.5, 1.0, 0.1694], ["C", 0.6667, 0.3333, 0.1694], ["C", 0.8333, 0.6667, 0.1694], ["C", 0.8333, 0.1667, 0.1694], ["Si", 1.0, 0.5, 0.2087], ["Si", 0.1667, 0.8333, 0.2087], ["Si", 0.0, 0.0, 0.2087], ["Si", 0.1667, 0.3333, 0.2087], ["Si", 0.3333, 0.6667, 0.2087], ["Si", 0.3333, 0.1667, 0.2087], ["Si", 0.5, 0.5, 0.2087], ["Si", 0.6667, 0.8333, 0.2087], ["Si", 0.5, 1.0, 0.2087], ["Si", 0.6667, 0.3333, 0.2087], ["Si", 0.8333, 0.6667, 0.2087], ["Si", 0.8333, 0.1667, 0.2087], ["C", 0.1667, 0.6667, 0.2217], ["C", 0.3333, 0.0, 0.2217], ["C", 0.1667, 0.1667, 0.2217], ["C", 0.3333, 0.5, 0.2217], ["C", 0.5, 0.8333, 0.2217], ["C", 0.5, 0.3333, 0.2217], ["C", 0.6667, 0.6667, 0.2217], ["C", 0.8333, 0.0, 0.2217], ["C", 0.6667, 0.1667, 0.2217], ["C", 0.8333, 0.5, 0.2217], ["C", 0.0, 0.8333, 0.2217], ["C", 0.0, 0.3333, 0.2217], ["H", 0.1667, 0.6667, 0.2439], ["H", 0.3333, 0.0, 0.2439], ["H", 0.1667, 0.1667, 0.2439], ["H", 0.3333, 0.5, 0.2439], ["H", 0.5, 0.8333, 0.2439], ["H", 0.5, 0.3333, 0.2439], ["H", 0.6667, 0.6667, 0.2439], ["H", 0.8333, 0.0, 0.2439], ["H", 0.6667, 0.1667, 0.2439], ["H", 0.8333, 0.5, 0.2439], ["H", 0.0, 0.8333, 0.2439], ["H", 0.0, 0.3333, 0.2439], ["O", 0.5418, 0.2961, 0.7808], ["La", 0.6748, 0.291, 0.6892], ["N", 0.8176, 0.4563, 0.6556], ["N", 0.1557, 0.8281, 0.9593], ["N", 0.4979, 0.4999, 0.6062], ["O", 0.262, 0.5799, 0.85], ["La", 0.3097, 0.2715, 0.7532], ["La", 0.9419, 0.662, 0.6852], ["N", 0.3403, 0.7138, 0.6044], ["O", 0.8257, 0.1532, 0.9639], ["O", 0.9724, 0.3732, 0.8226], ["N", 0.6869, 0.4862, 0.8412], ["O", 0.3566, 0.5341, 0.6587], ["N", 0.5492, 0.0823, 0.9085], ["O", 0.1193, 0.1539, 0.7214], ["La", 0.9138, 0.8222, 0.9398], ["O", 0.2517, 0.472, 0.7531], ["La", 0.4055, 0.4662, 0.945], ["N", 0.5089, 0.5615, 0.7984], ["La", 0.5439, 0.1032, 0.7561], ["N", 0.3678, 0.6646, 0.9606], ["Hf", 0.5125, 0.3903, 0.8151], ["O", 0.8784, 0.1852, 0.8964], ["O", 0.013, 0.9918, 0.6025], ["O", 0.454, 0.8874, 0.7783], ["O", 0.5634, 0.5029, 0.9074], ["La", 0.0356, 0.4005, 0.8731], ["La", 0.2658, 0.0284, 0.6966], ["N", 0.9572, 0.724, 0.7786], ["O", 0.8071, 0.636, 0.9672], ["O", 0.6417, 0.3271, 0.967], ["La", 0.4112, 0.8247, 0.8313], ["La", 0.6864, 0.9654, 0.7007], ["O", 0.6027, 0.7729, 0.8593], ["O", 0.5085, 0.0402, 0.7093], ["La", 0.1362, 0.0286, 0.8573], ["O", 0.4753, 0.7247, 0.7141], ["Hf", 0.4772, 0.671, 0.6249], ["O", 0.7242, 0.6671, 0.6569], ["O", 0.066, 0.9089, 0.6613], ["N", 0.929, 0.5051, 0.9011], ["La", 0.6065, 0.0486, 0.6297], ["La", 0.147, 0.617, 0.9374], ["O", 0.5617, 0.8315, 0.6569], ["La", 0.9378, 0.9241, 0.754], ["La", 0.8486, 0.902, 0.6366], ["O", 0.1698, 0.7959, 0.7101], ["La", 0.5279, 0.7197, 0.7611], ["O", 0.1938, 0.6575, 0.7996], ["O", 0.3384, 0.2113, 0.9666], ["N", 0.8583, 0.4461, 0.7224], ["O", 0.5198, 0.3585, 0.6584], ["La", 0.7543, 0.7573, 0.8242], ["O", 0.1133, 0.645, 0.6566], ["Hf", 0.689, 0.493, 0.6305], ["O", 0.3613, 0.955, 0.6562], ["La", 0.7641, 0.2953, 0.933], ["O", 0.7564, 0.8853, 0.7853], ["La", 0.9822, 0.3944, 0.6362], ["La", 0.7886, 0.6003, 0.884], ["O", 0.0103, 0.0171, 0.9671], ["O", 0.9729, 0.4705, 0.966], ["N", 0.3232, 0.2971, 0.8371], ["La", 0.7435, 0.5264, 0.7528], ["O", 0.4986, 0.0029, 0.9662], ["La", 0.835, 0.1243, 0.8071], ["O", 0.9641, 0.77, 0.8505], ["La", 0.1894, 0.7758, 0.7595], ["N", 0.6601, 0.8428, 0.6046], ["O", 0.8325, 0.6691, 0.6035], ["O", 0.6973, 0.8252, 0.9674], ["O", 0.832, 0.1767, 0.603], ["N", 0.7736, 0.1434, 0.6657], ["La", 0.0438, 0.1819, 0.9294], ["N", 0.2278, 0.4203, 0.9081], ["La", 0.5399, 0.5609, 0.6917], ["La", 0.3092, 0.2846, 0.6312], ["O", 0.1589, 0.3363, 0.6035], ["O", 0.0494, 0.2113, 0.7778], ["O", 0.1386, 0.0365, 0.9067], ["O", 0.0101, 0.5347, 0.6001], ["O", 0.7741, 0.1052, 0.7424], ["La", 0.3372, 0.0457, 0.9362], ["N", 0.7549, 0.7304, 0.7281], ["O", 0.2858, 0.0314, 0.7491], ["O", 0.166, 0.339, 0.9667], ["N", 0.903, 0.018, 0.8436], ["La", 0.4129, 0.506, 0.8712], ["N", 0.3335, 0.1167, 0.6038], ["N", 0.648, 0.0533, 0.843], ["O", 0.7815, 0.8933, 0.909], ["Hf", 0.7555, 0.9909, 0.872], ["La", 0.3251, 0.7376, 0.6802], ["La", 0.1781, 0.8503, 0.6245], ["O", 0.6719, 0.3371, 0.6024], ["La", 0.2101, 0.4398, 0.8046], ["O", 0.5046, 0.3667, 0.722], ["La", 0.0085, 0.3049, 0.7353], ["La", 0.5869, 0.8964, 0.9362], ["O", 0.3296, 0.972, 0.8486], ["La", 0.5458, 0.1676, 0.8647], ["La", 0.9743, 0.6028, 0.82]]}, "definitions": "The barrier for holes is the channel's valence edge less the insulator's, and that for electrons is the insulator's conduction edge less the channel's. By our own rule, the glass's valence edge passes over one filled level for every 20 anions, which in oxides usually puts it 0.2 to 0.7 eV under the highest, and with nitrogen can put it further. Its conduction edge passes over up to as many empty levels that are spread over fewer than ten atoms.", "run_times": ["r²SCAN and HSE06 on the channel's crystal (8 atoms): 8 s on 16 vCPUs (Intel Xeon).", "melt, quench and vibrations of the glass with PET-MAD, 6 runs (94 atoms): 1,644 to 1,760 s each on 4 vCPUs (AMD EPYC).", "r²SCAN relaxation of the glass in the DFT code, 6 runs (94 atoms): 402 to 1,306 s each on 16 vCPUs (AMD EPYC, Intel Xeon).", "levels of the glass in the DFT code, once with HSE06 and twice with dielectric-dependent PBE0, 6 runs (94 atoms): 404 to 981 s each on 16 vCPUs (AMD EPYC, Intel Xeon).", "melt and quench of the insulator on the channel with PET-MAD, 10 runs (270 atoms): 1,060 to 19,045 s each on 16 vCPUs (AMD EPYC).", "r²SCAN relaxation of the stack in the DFT code, 10 runs (366 atoms): 246 to 635 s each on 16 vCPUs (AMD EPYC, Intel Xeon)."]}